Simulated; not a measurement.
{"formula": "Cu3TaTe4", "space_group": "P-43m", "property": "point defect", "of": {"defect": "Sb on Te's site"}, "method": {"name": "r²SCAN+rVV10 supercell at one k-point, searched from several starting structures in PBEsol, corrected for its size, and set against HSE06's band edges", "program": "VASP 6.6.1, with our DFT code for the band edges and the permittivity, and pydefect 0.10.1 for the correction", "known_error": "Twenty-four acceptors' levels were 0.26 eV from measured ones on average, and mostly too deep; formation energies were 0.5 eV off for Schottky and Frenkel pairs, nearly all in halides, and a like calculation of neutral oxygen vacancies was 0.8 eV off."}, "notes": ["Charges from +1 to −1 were calculated, in a supercell of 48 atoms whose images lie 10.2 Å apart. There, at one mean-value k-point, away from Γ, VASP relaxed nine defect structures with PBEsol, and then, with r²SCAN+rVV10, the best at each charge that the defect held. A relaxation stops, often at its first step in the second functional, once it is predicted to gain under 4 meV more in the first or 8 meV in the second, and that gain is counted. One that runs out of steps may have up to 50 meV left. The size correction (after Kumagai and Oba) uses a static permittivity of 9.2.", "Only the nearest neighbours are listed, so longer bonds may be left out.", "The remaining notes are on the crystal's structure and ground state.", "r²SCAN+rVV10 puts Cu's and Ag's filled d levels too high, so such a compound's gap is typically 0.6 to 1.1 eV too narrow, and can close."], "caution": "Some of these results are doubtful; see the notes after them.", "structure": {"cell": {"a": 5.903}, "sites": [["Cu", "3c", 0, 0.5, 0.5], ["Ta", "1b", 0.5, 0.5, 0.5], ["Te", "4e", 0.2409, 0.2409, 0.2409]], "relaxed_in": "r²SCAN+rVV10", "starting_structure": "a calculated one from the Materials Project"}, "values": {"host_band_gap_eV": 1.72, "stable_charges": [0, -1], "transition_levels": [{"charges": "0/-1", "above_valence_band_eV": 0.27, "below_conduction_band_eV": 1.45}], "formation_energy_with_fermi_level_at_valence_band_top_eV": {"0": 1.41, "-1": 1.68}, "formation_energy_with_fermi_level_in_mid_gap_eV": 0.82, "growth_for_these_energies": {"favours_the_defect": "most", "chemical_potentials_from_elements_at_0_K_eV": {"Sb": 0.0, "Te": -0.44}, "in_equilibrium_with": ["elemental Cu", "elemental Sb", "solid TaSb₂ from the Materials Project"]}, "unpaired_electrons": {"0": 1, "-1": 0}}, "ground_state": {"method": "r²SCAN+rVV10", "program": "our DFT code", "energy_above_hull_meV_per_atom": 0, "magnetic_order": "none"}, "notes_on_the_results": {"notes": ["Aligned by the mean electrostatic potential, HSE06's valence-band top lies 0.35 eV below r²SCAN+rVV10's, and its conduction-band bottom 0.12 eV above r²SCAN+rVV10's, whose gap is 1.25 eV with the supercell's settings. These values leave out spin–orbit coupling, which narrows the ground state's gap by 0.09 eV. Unless it is said below, a deep level stays put while those edges move, so its depth changes by that edge's shift.", "At a charge of 0 the hole has a wide orbital made of the band's own states, so that hole's energy is counted from the valence-band top, and moves with it from r²SCAN to HSE06.", "At a charge of −1, it has 3 Cu at 2.57 Å and 1 Ta at 2.67 Å, where Te had 3 Cu at 2.59 Å and 1 Ta at 2.65 Å. At a charge of 0, with one unpaired electron and 37% of the atoms' spin on one Sb, two Cu and one Te, it has 3 Cu at 2.55 to 2.62 Å and 1 Ta at 2.69 Å, where Te had 3 Cu at 2.59 Å and 1 Ta at 2.65 Å.", "The following capture's numbers are only for information, and aren't settled, since a carrier has a wide orbital, which so small a cell confines. At a charge of 0 the defect can capture an electron from the conduction-band bottom, which frees 1.45 eV. The atoms then move, by 1.6 amu^½ Å in mass-weighted distance, and give 0.04 eV to phonons, so the emission peaks at 1.41 eV. They relax too little within the cell for the phonons' energy to be told from noise, but by a classical estimate the band is 0.11 eV wide at half its height at 300 K. As it came, that energy is 18 meV, for a Huang–Rhys factor of 2.5, which is only for information. The two states' parabolas cross 11.2 eV up, which is the classical barrier to capture without light. Any error in HSE06's gap passes into these energies.", "With the Fermi level at the valence-band top, the formation energy is 1.51 eV at a charge of +1. By these runs that charge is never stable, and in a larger cell the defect may not keep it.", "With the Fermi level less than 0.04 eV below the conduction-band bottom its energy is below zero, so it would form until it had pushed the Fermi level back."]}, "run_times": {"this_property": ["Our DFT code, r²SCAN single point, 2 runs (8 atoms): 6 s (54 k-points) and 14 s (256 k-points) on 4 vCPUs.", "Our DFT code, r²SCAN single point with band energies, 3 runs (8 atoms): from 7 s (5×5×5 k-mesh, bands at 4 k-points) to 19 s (54 k-points, bands at 29 k-points) on 4 vCPUs, summing to 38 s.", "Our DFT code, HSE06 single point with band energies (8 atoms, 5×5×5 k-mesh, bands at 6 k-points): 1.9 min on 16 vCPUs (Intel Xeon).", "Our DFT code, r²SCAN DFPT Γ-point phonons, permittivity and Born charges with their ground state (8 atoms, 5×5×5 k-mesh, further k-points of its own for the field's response): 22 s on 16 vCPUs (AMD EPYC).", "pydefect, finite-size charge corrections, 12 runs: 2 to 3 s each on 4 vCPUs (Intel Xeon), summing to 26 s.", "Its runs, timed or not, include those on the perfect crystal, and any on an element, but not those behind its hull of competing phases."]}}